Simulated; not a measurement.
{"material": "amorphous Nb₀.₈Mg₀.₂O₁.₆N₀.₄ on GaN", "family": "amorphous insulators on GaN and silicon carbide", "design": {"channel": "GaN", "host": "Nb", "guest": "Mg", "share": 0.2, "nitrogen": 0.2}, "what": "one periodic stack of amorphous Nb₀.₈Mg₀.₂O₁.₆N₀.₄ and GaN(0001), with two interfaces", "formula": "Ga120Mg7Nb28H18N136O62", "method": "Quenched from the melt with the learned potential PET-MAD, and partly relaxed in r²SCAN with the channel's inner planes held. The barriers use this stack's line-up, HSE06 edges for the channel, and dielectric-dependent PBE0 edges for the vibrating glass. The channel is two mirrored halves, whose backs are capped with hydrogen and face each other across a gap.", "check_against_measurements": {"summary": "Barriers for holes were compared with 18 photoemission values from three groups, mostly of simple oxides on GaN. A change of insulator within one group's values was 0.63 eV off, against 1.03 eV for predicting no change, but among the metal oxides alone it was hardly better than predicting no change. Barriers for electrons failed the same check (1.6 eV off, no better than no change), and oxynitrides, the interface's own dipole and the other properties are unchecked.", "properties": {"barrier for holes": {"bar": "missed, with an error in a change of 0.63 eV, where 0.5 was allowed and predicting no change gives 1.03", "least_change_taken_as_resolved": "0.65 eV"}}, "failed": {"barrier for electrons": "an error in a change of 1.63 eV, against a bar of 0.50 and 1.60 for predicting no change"}}, "known_limit": "Against 12 measured cases on GaN and SiC, ten of this method's conduction edges were within about 0.8 eV, as often high as low. MgO's was about 3 eV too low, and that of an oxide of Al and Ti 1.5 eV too high. So a change in the barrier for electrons between insulators was no better than predicting none.", "caveats": ["By our own rule, a cell is partly crystallised if its cations' strongest Bragg peak is over half a perfect crystal's. Glassy ones have 0.15 to 0.4 of it, and some lie between.", "The hybrid's gaps of these glasses can miss those of real films by about 2 eV either way. Silica's is 9.9 eV against a measured 8.9 (Afanas'ev and Stesmans, 2000), and MgO's barriers on GaN are 2.3 eV for holes and 0.1 for electrons, against a measured 1.2 and 2.8 (Supardan and colleagues, 2019)."], "quench_ps": 13.8, "partly_crystallised": false, "strongest_bragg_peak_of_the_cations": 0.337, "barriers_ev": {"electrons": 0.409, "holes": 0.452}, "r2scan_gap_at_one_k_point_ev": 2.248, "largest_force_left_ev_angstrom": 0.092, "structure_from_learned_potential": {"lattice_angstrom": [[9.567, 5.524, 0.0], [-9.567, 5.524, 0.0], [0.0, 0.0, 46.442]], "sites_fractional": [["Ga", 0.0005, 0.5058, 0.6027], ["Ga", 0.1606, 0.8362, 0.6044], ["Ga", 0.9963, 0.0056, 0.604], ["Ga", 0.1672, 0.3372, 0.6054], ["Ga", 0.3314, 0.6746, 0.6031], ["Ga", 0.3356, 0.1723, 0.6055], ["Ga", 0.4955, 0.5007, 0.6024], ["Ga", 0.6716, 0.8369, 0.6032], ["Ga", 0.5, 0.0061, 0.6045], ["Ga", 0.6665, 0.3358, 0.6062], ["Ga", 0.8288, 0.6643, 0.6048], ["Ga", 0.8288, 0.1678, 0.6044], ["N", 0.1655, 0.6737, 0.5891], ["N", 0.3313, 0.0034, 0.5908], ["N", 0.1678, 0.1705, 0.5914], ["N", 0.3303, 0.5057, 0.5903], ["N", 0.5037, 0.8399, 0.5913], ["N", 0.5009, 0.3358, 0.5906], ["N", 0.664, 0.6658, 0.5899], ["N", 0.8337, 0.0049, 0.589], ["N", 0.6639, 0.1706, 0.5905], ["N", 0.8298, 0.4997, 0.5898], ["N", 0.9933, 0.8351, 0.5913], ["N", 0.9992, 0.3347, 0.5913], ["Ga", 0.1664, 0.6678, 0.5477], ["Ga", 0.3331, 0.0006, 0.5486], ["Ga", 0.1672, 0.1673, 0.5488], ["Ga", 0.3325, 0.5006, 0.5482], ["Ga", 0.5009, 0.8346, 0.5485], ["Ga", 0.5006, 0.3331, 0.5485], ["Ga", 0.6668, 0.6665, 0.5481], ["Ga", 0.8337, 0.0008, 0.5478], ["Ga", 0.6664, 0.1675, 0.5485], ["Ga", 0.8321, 0.4995, 0.5483], ["Ga", 0.9989, 0.8332, 0.5487], ["Ga", 0.0, 0.333, 0.5488], ["N", 0.0, 0.5, 0.5344], ["N", 0.1667, 0.8333, 0.5344], ["N", 0.0, 0.0, 0.5344], ["N", 0.1667, 0.3333, 0.5344], ["N", 0.3333, 0.6667, 0.5344], ["N", 0.3333, 0.1667, 0.5344], ["N", 0.5, 0.5, 0.5344], ["N", 0.6667, 0.8333, 0.5344], ["N", 0.5, 0.0, 0.5344], ["N", 0.6667, 0.3333, 0.5344], ["N", 0.8333, 0.6667, 0.5344], ["N", 0.8333, 0.1667, 0.5344], ["Ga", 0.0, 0.5, 0.4923], ["Ga", 0.1667, 0.8333, 0.4923], ["Ga", 0.0, 0.0, 0.4923], ["Ga", 0.1667, 0.3333, 0.4923], ["Ga", 0.3333, 0.6667, 0.4923], ["Ga", 0.3333, 0.1667, 0.4923], ["Ga", 0.5, 0.5, 0.4923], ["Ga", 0.6667, 0.8333, 0.4923], ["Ga", 0.5, 0.0, 0.4923], ["Ga", 0.6667, 0.3333, 0.4923], ["Ga", 0.8333, 0.6667, 0.4923], ["Ga", 0.8333, 0.1667, 0.4923], ["N", 0.1667, 0.6667, 0.4785], ["N", 0.3333, 1.0, 0.4785], ["N", 0.1667, 0.1667, 0.4785], ["N", 0.3333, 0.5, 0.4785], ["N", 0.5, 0.8333, 0.4785], ["N", 0.5, 0.3333, 0.4785], ["N", 0.6667, 0.6667, 0.4785], ["N", 0.8333, 1.0, 0.4785], ["N", 0.6667, 0.1667, 0.4785], ["N", 0.8333, 0.5, 0.4785], ["N", 0.0, 0.8333, 0.4785], ["N", 1.0, 0.3333, 0.4785], ["Ga", 0.1667, 0.6667, 0.4364], ["Ga", 0.3333, 1.0, 0.4364], ["Ga", 0.1667, 0.1667, 0.4364], ["Ga", 0.3333, 0.5, 0.4364], ["Ga", 0.5, 0.8333, 0.4364], ["Ga", 0.5, 0.3333, 0.4364], ["Ga", 0.6667, 0.6667, 0.4364], ["Ga", 0.8333, 1.0, 0.4364], ["Ga", 0.6667, 0.1667, 0.4364], ["Ga", 0.8333, 0.5, 0.4364], ["Ga", 0.0, 0.8333, 0.4364], ["Ga", 1.0, 0.3333, 0.4364], ["N", 0.0, 0.5, 0.4226], ["N", 0.1667, 0.8333, 0.4226], ["N", 0.0, 0.0, 0.4226], ["N", 0.1667, 0.3333, 0.4226], ["N", 0.3333, 0.6667, 0.4226], ["N", 0.3333, 0.1667, 0.4226], ["N", 0.5, 0.5, 0.4226], ["N", 0.6667, 0.8333, 0.4226], ["N", 0.5, 0.0, 0.4226], ["N", 0.6667, 0.3333, 0.4226], ["N", 0.8333, 0.6667, 0.4226], ["N", 0.8333, 0.1667, 0.4226], ["Ga", 0.0, 0.5, 0.3804], ["Ga", 0.1667, 0.8333, 0.3804], ["Ga", 0.0, 0.0, 0.3804], ["Ga", 0.1667, 0.3333, 0.3804], ["Ga", 0.3333, 0.6667, 0.3804], ["Ga", 0.3333, 0.1667, 0.3804], ["Ga", 0.5, 0.5, 0.3804], ["Ga", 0.6667, 0.8333, 0.3804], ["Ga", 0.5, 0.0, 0.3804], ["Ga", 0.6667, 0.3333, 0.3804], ["Ga", 0.8333, 0.6667, 0.3804], ["Ga", 0.8333, 0.1667, 0.3804], ["N", 0.1667, 0.6667, 0.3667], ["N", 0.3333, 1.0, 0.3667], ["N", 0.1667, 0.1667, 0.3667], ["N", 0.3333, 0.5, 0.3667], ["N", 0.5, 0.8333, 0.3667], ["N", 0.5, 0.3333, 0.3667], ["N", 0.6667, 0.6667, 0.3667], ["N", 0.8333, 1.0, 0.3667], ["N", 0.6667, 0.1667, 0.3667], ["N", 0.8333, 0.5, 0.3667], ["N", 0.0, 0.8333, 0.3667], ["N", 1.0, 0.3333, 0.3667], ["H", 0.3333, 1.0, 0.3447], ["H", 0.1667, 0.1667, 0.3447], ["H", 0.3333, 0.5, 0.3447], ["H", 0.5, 0.8333, 0.3447], ["H", 0.6667, 0.6667, 0.3447], ["H", 0.6667, 0.1667, 0.3447], ["H", 0.8333, 0.5, 0.3447], ["H", 0.0, 0.8333, 0.3447], ["H", 1.0, 0.3333, 0.3447], ["Ga", 0.0002, 0.5038, 0.003], ["Ga", 0.1664, 0.8368, 0.0006], ["Ga", 0.001, 0.0041, 0.9993], ["Ga", 0.164, 0.3354, 0.9999], ["Ga", 0.3318, 0.6679, 0.9987], ["Ga", 0.3338, 0.1671, 0.9999], ["Ga", 0.5, 0.5007, 0.0001], ["Ga", 0.6685, 0.8363, 0.001], ["Ga", 0.4991, 0.0008, 0.0009], ["Ga", 0.6674, 0.337, 0.9968], ["Ga", 0.8325, 0.6692, 0.0039], ["Ga", 0.8306, 0.1682, 0.0006], ["N", 0.1678, 0.6713, 0.0143], ["N", 0.3335, 0.0017, 0.0148], ["N", 0.1679, 0.1704, 0.0131], ["N", 0.3334, 0.5007, 0.0129], ["N", 0.4995, 0.833, 0.0131], ["N", 0.5018, 0.3356, 0.0128], ["N", 0.6631, 0.6671, 0.0147], ["N", 0.8337, 0.0026, 0.014], ["N", 0.6649, 0.1706, 0.0128], ["N", 0.8308, 0.4995, 0.0147], ["N", 0.0005, 0.8386, 0.014], ["N", 0.9974, 0.3343, 0.0144], ["Ga", 0.1676, 0.6679, 0.0561], ["Ga", 0.3335, 0.0004, 0.0562], ["Ga", 0.1672, 0.1672, 0.0555], ["Ga", 0.3335, 0.5001, 0.0555], ["Ga", 0.4996, 0.8329, 0.0556], ["Ga", 0.5008, 0.3336, 0.0553], ["Ga", 0.6654, 0.6664, 0.0565], ["Ga", 0.8338, 0.0003, 0.056], ["Ga", 0.6665, 0.1679, 0.0554], ["Ga", 0.8322, 0.4987, 0.0564], ["Ga", 0.001, 0.835, 0.0562], ["Ga", 0.9998, 0.333, 0.0563], ["N", 0.0, 0.5, 0.0697], ["N", 0.1667, 0.8333, 0.0697], ["N", 0.0, 0.0, 0.0697], ["N", 0.1667, 0.3333, 0.0697], ["N", 0.3333, 0.6667, 0.0697], ["N", 0.3333, 0.1667, 0.0697], ["N", 0.5, 0.5, 0.0697], ["N", 0.6667, 0.8333, 0.0697], ["N", 0.5, 0.0, 0.0697], ["N", 0.6667, 0.3333, 0.0697], ["N", 0.8333, 0.6667, 0.0697], ["N", 0.8333, 0.1667, 0.0697], ["Ga", 0.0, 0.5, 0.1118], ["Ga", 0.1667, 0.8333, 0.1118], ["Ga", 0.0, 0.0, 0.1118], ["Ga", 0.1667, 0.3333, 0.1118], ["Ga", 0.3333, 0.6667, 0.1118], ["Ga", 0.3333, 0.1667, 0.1118], ["Ga", 0.5, 0.5, 0.1118], ["Ga", 0.6667, 0.8333, 0.1118], ["Ga", 0.5, 0.0, 0.1118], ["Ga", 0.6667, 0.3333, 0.1118], ["Ga", 0.8333, 0.6667, 0.1118], ["Ga", 0.8333, 0.1667, 0.1118], ["N", 0.1667, 0.6667, 0.1256], ["N", 0.3333, 1.0, 0.1256], ["N", 0.1667, 0.1667, 0.1256], ["N", 0.3333, 0.5, 0.1256], ["N", 0.5, 0.8333, 0.1256], ["N", 0.5, 0.3333, 0.1256], ["N", 0.6667, 0.6667, 0.1256], ["N", 0.8333, 1.0, 0.1256], ["N", 0.6667, 0.1667, 0.1256], ["N", 0.8333, 0.5, 0.1256], ["N", 0.0, 0.8333, 0.1256], ["N", 1.0, 0.3333, 0.1256], ["Ga", 0.1667, 0.6667, 0.1678], ["Ga", 0.3333, 1.0, 0.1678], ["Ga", 0.1667, 0.1667, 0.1678], ["Ga", 0.3333, 0.5, 0.1678], ["Ga", 0.5, 0.8333, 0.1678], ["Ga", 0.5, 0.3333, 0.1678], ["Ga", 0.6667, 0.6667, 0.1678], ["Ga", 0.8333, 1.0, 0.1678], ["Ga", 0.6667, 0.1667, 0.1678], ["Ga", 0.8333, 0.5, 0.1678], ["Ga", 0.0, 0.8333, 0.1678], ["Ga", 1.0, 0.3333, 0.1678], ["N", 0.0, 0.5, 0.1816], ["N", 0.1667, 0.8333, 0.1816], ["N", 0.0, 0.0, 0.1816], ["N", 0.1667, 0.3333, 0.1816], ["N", 0.3333, 0.6667, 0.1816], ["N", 0.3333, 0.1667, 0.1816], ["N", 0.5, 0.5, 0.1816], ["N", 0.6667, 0.8333, 0.1816], ["N", 0.5, 0.0, 0.1816], ["N", 0.6667, 0.3333, 0.1816], ["N", 0.8333, 0.6667, 0.1816], ["N", 0.8333, 0.1667, 0.1816], ["Ga", 0.0, 0.5, 0.2237], ["Ga", 0.1667, 0.8333, 0.2237], ["Ga", 0.0, 0.0, 0.2237], ["Ga", 0.1667, 0.3333, 0.2237], ["Ga", 0.3333, 0.6667, 0.2237], ["Ga", 0.3333, 0.1667, 0.2237], ["Ga", 0.5, 0.5, 0.2237], ["Ga", 0.6667, 0.8333, 0.2237], ["Ga", 0.5, 0.0, 0.2237], ["Ga", 0.6667, 0.3333, 0.2237], ["Ga", 0.8333, 0.6667, 0.2237], ["Ga", 0.8333, 0.1667, 0.2237], ["N", 0.1667, 0.6667, 0.2375], ["N", 0.3333, 1.0, 0.2375], ["N", 0.1667, 0.1667, 0.2375], ["N", 0.3333, 0.5, 0.2375], ["N", 0.5, 0.8333, 0.2375], ["N", 0.5, 0.3333, 0.2375], ["N", 0.6667, 0.6667, 0.2375], ["N", 0.8333, 1.0, 0.2375], ["N", 0.6667, 0.1667, 0.2375], ["N", 0.8333, 0.5, 0.2375], ["N", 0.0, 0.8333, 0.2375], ["N", 1.0, 0.3333, 0.2375], ["H", 0.3333, 1.0, 0.2594], ["H", 0.1667, 0.1667, 0.2594], ["H", 0.3333, 0.5, 0.2594], ["H", 0.5, 0.8333, 0.2594], ["H", 0.6667, 0.6667, 0.2594], ["H", 0.6667, 0.1667, 0.2594], ["H", 0.8333, 0.5, 0.2594], ["H", 0.0, 0.8333, 0.2594], ["H", 1.0, 0.3333, 0.2594], ["O", 0.29, 0.5053, 0.6914], ["Nb", 0.341, 0.991, 0.9407], ["O", 0.8738, 0.1156, 0.7011], ["O", 0.7696, 0.1556, 0.7511], ["Nb", 0.1431, 0.4977, 0.9394], ["O", 0.2496, 0.5396, 0.9005], ["O", 0.1842, 0.5097, 0.7899], ["Nb", 0.4556, 0.7246, 0.7083], ["O", 0.8657, 0.5903, 0.7008], ["O", 0.3113, 0.0194, 0.6888], ["O", 0.6479, 0.4037, 0.7443], ["O", 0.6122, 0.8464, 0.6879], ["Mg", 0.8557, 0.9945, 0.8634], ["O", 0.1798, 0.8689, 0.9612], ["Nb", 0.5233, 0.9077, 0.8238], ["N", 0.4382, 0.7984, 0.8628], ["O", 0.804, 0.6244, 0.6447], ["Nb", 0.164, 0.3224, 0.8805], ["O", 0.5543, 0.6705, 0.9056], ["N", 0.0042, 0.5303, 0.6425], ["O", 0.3003, 0.3069, 0.8974], ["O", 0.553, 0.1105, 0.8611], ["Nb", 0.7891, 0.0666, 0.7885], ["Nb", 0.9808, 0.5349, 0.8679], ["O", 0.5875, 0.3931, 0.8868], ["O", 0.9941, 0.516, 0.9625], ["O", 0.8188, 0.153, 0.9606], ["Nb", 0.9824, 0.9051, 0.7724], ["N", 0.6711, 0.3285, 0.649], ["O", 0.6962, 0.6464, 0.7431], ["O", 0.2358, 0.2937, 0.8081], ["Nb", 0.9364, 0.1262, 0.9367], ["N", 0.4971, 0.8828, 0.7358], ["O", 0.9656, 0.5078, 0.9092], ["N", 0.1212, 0.7159, 0.86], ["Nb", 0.8511, 0.4921, 0.6641], ["O", 0.5411, 0.5752, 0.8533], ["O", 0.3548, 0.9105, 0.8238], ["O", 0.0651, 0.1597, 0.8575], ["O", 0.534, 0.5726, 0.6948], ["Mg", 0.4828, 0.3227, 0.9342], ["O", 0.0034, 0.8994, 0.6942], ["N", 0.0193, 0.4066, 0.85], ["O", 0.3522, 0.1987, 0.6457], ["N", 0.6865, 0.3713, 0.9552], ["O", 0.8485, 0.0155, 0.906], ["Nb", 0.4732, 0.2075, 0.873], ["Mg", 0.1897, 0.1105, 0.832], ["O", 0.3009, 0.7484, 0.6965], ["Nb", 0.513, 0.2008, 0.6731], ["O", 0.8232, 0.6646, 0.9642], ["Nb", 0.4113, 0.6294, 0.8753], ["Nb", 0.1135, 0.3789, 0.817], ["O", 0.1247, 0.3383, 0.9607], ["O", 0.4792, 0.9853, 0.961], ["O", 0.4435, 0.6161, 0.743], ["O", 0.1951, 0.362, 0.6452], ["Nb", 0.5333, 0.4732, 0.731], ["O", 0.7164, 0.8298, 0.6411], ["Nb", 0.4213, 0.431, 0.8227], ["Mg", 0.6573, 0.6569, 0.6612], ["N", 0.8045, 0.9163, 0.7758], ["Nb", 0.7192, 0.6126, 0.8729], ["N", 0.1595, 0.8632, 0.6456], ["Nb", 0.6572, 0.6722, 0.9387], ["Mg", 0.1303, 0.4822, 0.667], ["O", 0.3536, 0.1631, 0.9607], ["Nb", 0.8107, 0.0041, 0.6666], ["Nb", 0.8415, 0.5692, 0.7411], ["O", 0.4844, 0.5001, 0.6426], ["O", 0.521, 0.5081, 0.9578], ["O", 0.1206, 0.0445, 0.747], ["N", 0.954, 0.7268, 0.7652], ["O", 0.2723, 0.0433, 0.8627], ["O", 0.4033, 0.0969, 0.7465], ["O", 0.5974, 0.152, 0.7038], ["N", 0.284, 0.6272, 0.9594], ["N", 0.7751, 0.6277, 0.9131], ["Nb", 0.8395, 0.5246, 0.9407], ["O", 0.0342, 0.2926, 0.9109], ["O", 0.3068, 0.8816, 0.9064], ["Nb", 0.5566, 0.0612, 0.7434], ["O", 0.6865, 0.8221, 0.9611], ["O", 0.5065, 0.765, 0.8032], ["O", 0.3197, 0.7144, 0.6417], ["O", 0.0031, 0.0349, 0.9599], ["Nb", 0.3508, 0.3913, 0.6722], ["Nb", 0.2897, 0.8759, 0.8644], ["N", 0.2841, 0.4666, 0.8483], ["O", 0.9961, 0.028, 0.645], ["O", 0.5931, 0.0388, 0.7887], ["O", 0.0848, 0.3348, 0.7363], ["O", 0.2034, 0.1924, 0.6914], ["N", 0.7942, 0.1205, 0.6436], ["O", 0.4329, 0.1497, 0.9122], ["O", 0.4756, 0.0163, 0.6457], ["O", 0.4391, 0.2812, 0.8353], ["O", 0.9627, 0.2186, 0.7979], ["Mg", 0.2586, 0.4579, 0.7556], ["O", 0.5228, 0.5247, 0.7918], ["Nb", 0.2916, 0.1655, 0.7285], ["Nb", 0.9172, 0.2865, 0.7229], ["Nb", 0.3124, 0.8587, 0.6629], ["N", 0.4689, 0.3194, 0.697], ["O", 0.9427, 0.3937, 0.6895], ["O", 0.9046, 0.4411, 0.7448], ["O", 0.8207, 0.5425, 0.8534], ["Mg", 0.6064, 0.7173, 0.7725], ["N", 0.3485, 0.3339, 0.747], ["Nb", 0.1313, 0.0052, 0.6699], ["O", 0.735, 0.0084, 0.83], ["O", 0.8051, 0.7952, 0.863], ["O", 0.0626, 0.9625, 0.8074]]}, "structure_after_r2scan": {"lattice_angstrom": [[9.567, 5.524, 0.0], [-9.567, 5.524, 0.0], [0.0, 0.0, 46.442]], "sites_fractional": [["Ga", 0.0015, 0.5018, 0.6034], ["Ga", 0.1618, 0.832, 0.6044], ["Ga", 0.999, 0.0025, 0.6027], ["Ga", 0.1683, 0.3325, 0.6052], ["Ga", 0.3334, 0.6712, 0.6023], ["Ga", 0.3365, 0.1687, 0.6056], ["Ga", 0.4965, 0.497, 0.6026], ["Ga", 0.6734, 0.8335, 0.6026], ["Ga", 0.4999, 0.0013, 0.6046], ["Ga", 0.6668, 0.3312, 0.6065], ["Ga", 0.8284, 0.6605, 0.6055], ["Ga", 0.8308, 0.1635, 0.6047], ["N", 0.166, 0.6696, 0.5892], ["N", 0.3323, 0.0, 0.5908], ["N", 0.1702, 0.1678, 0.5907], ["N", 0.3316, 0.5021, 0.5903], ["N", 0.5058, 0.8374, 0.5908], ["N", 0.5021, 0.3324, 0.5907], ["N", 0.6646, 0.6617, 0.5898], ["N", 0.8353, 0.0016, 0.5886], ["N", 0.6652, 0.1663, 0.5909], ["N", 0.8308, 0.4966, 0.5903], ["N", 0.9939, 0.8306, 0.5912], ["N", 0.0005, 0.3313, 0.5913], ["Ga", 0.1661, 0.6672, 0.5478], ["Ga", 0.3332, 0.0004, 0.5487], ["Ga", 0.1678, 0.1673, 0.5486], ["Ga", 0.3327, 0.5, 0.5482], ["Ga", 0.5013, 0.8347, 0.5484], ["Ga", 0.5008, 0.3327, 0.5487], ["Ga", 0.667, 0.6658, 0.5481], ["Ga", 0.8338, 0.0007, 0.5476], ["Ga", 0.6666, 0.167, 0.5487], ["Ga", 0.8323, 0.4993, 0.5486], ["Ga", 0.9987, 0.8324, 0.5487], ["Ga", 0.0001, 0.3328, 0.5489], ["N", 0.0, 0.5, 0.5344], ["N", 0.1667, 0.8333, 0.5344], ["N", 0.0, 0.0, 0.5344], ["N", 0.1667, 0.3333, 0.5344], ["N", 0.3333, 0.6667, 0.5344], ["N", 0.3333, 0.1667, 0.5344], ["N", 0.5, 0.5, 0.5344], ["N", 0.6667, 0.8333, 0.5344], ["N", 0.5, 0.0, 0.5344], ["N", 0.6667, 0.3333, 0.5344], ["N", 0.8333, 0.6667, 0.5344], ["N", 0.8333, 0.1667, 0.5344], ["Ga", 0.0, 0.5, 0.4923], ["Ga", 0.1667, 0.8333, 0.4923], ["Ga", 0.0, 0.0, 0.4923], ["Ga", 0.1667, 0.3333, 0.4923], ["Ga", 0.3333, 0.6667, 0.4923], ["Ga", 0.3333, 0.1667, 0.4923], ["Ga", 0.5, 0.5, 0.4923], ["Ga", 0.6667, 0.8333, 0.4923], ["Ga", 0.5, 0.0, 0.4923], ["Ga", 0.6667, 0.3333, 0.4923], ["Ga", 0.8333, 0.6667, 0.4923], ["Ga", 0.8333, 0.1667, 0.4923], ["N", 0.1667, 0.6667, 0.4785], ["N", 0.3333, 1.0, 0.4785], ["N", 0.1667, 0.1667, 0.4785], ["N", 0.3333, 0.5, 0.4785], ["N", 0.5, 0.8333, 0.4785], ["N", 0.5, 0.3333, 0.4785], ["N", 0.6667, 0.6667, 0.4785], ["N", 0.8333, 1.0, 0.4785], ["N", 0.6667, 0.1667, 0.4785], ["N", 0.8333, 0.5, 0.4785], ["N", 0.0, 0.8333, 0.4785], ["N", 1.0, 0.3333, 0.4785], ["Ga", 0.1667, 0.6667, 0.4364], ["Ga", 0.3333, 1.0, 0.4364], ["Ga", 0.1667, 0.1667, 0.4364], ["Ga", 0.3333, 0.5, 0.4364], ["Ga", 0.5, 0.8333, 0.4364], ["Ga", 0.5, 0.3333, 0.4364], ["Ga", 0.6667, 0.6667, 0.4364], ["Ga", 0.8333, 1.0, 0.4364], ["Ga", 0.6667, 0.1667, 0.4364], ["Ga", 0.8333, 0.5, 0.4364], ["Ga", 0.0, 0.8333, 0.4364], ["Ga", 1.0, 0.3333, 0.4364], ["N", 0.0, 0.5, 0.4226], ["N", 0.1667, 0.8333, 0.4226], ["N", 0.0, 0.0, 0.4226], ["N", 0.1667, 0.3333, 0.4226], ["N", 0.3333, 0.6667, 0.4226], ["N", 0.3333, 0.1667, 0.4226], ["N", 0.5, 0.5, 0.4226], ["N", 0.6667, 0.8333, 0.4226], ["N", 0.5, 0.0, 0.4226], ["N", 0.6667, 0.3333, 0.4226], ["N", 0.8333, 0.6667, 0.4226], ["N", 0.8333, 0.1667, 0.4226], ["Ga", 0.0, 0.5, 0.3804], ["Ga", 0.1667, 0.8333, 0.3804], ["Ga", 0.0, 0.0, 0.3804], ["Ga", 0.1667, 0.3333, 0.3804], ["Ga", 0.3333, 0.6667, 0.3804], ["Ga", 0.3333, 0.1667, 0.3804], ["Ga", 0.5, 0.5, 0.3804], ["Ga", 0.6667, 0.8333, 0.3804], ["Ga", 0.5, 0.0, 0.3804], ["Ga", 0.6667, 0.3333, 0.3804], ["Ga", 0.8333, 0.6667, 0.3804], ["Ga", 0.8333, 0.1667, 0.3804], ["N", 0.1667, 0.6667, 0.3667], ["N", 0.3333, 1.0, 0.3667], ["N", 0.1667, 0.1667, 0.3667], ["N", 0.3333, 0.5, 0.3667], ["N", 0.5, 0.8333, 0.3667], ["N", 0.5, 0.3333, 0.3667], ["N", 0.6667, 0.6667, 0.3667], ["N", 0.8333, 1.0, 0.3667], ["N", 0.6667, 0.1667, 0.3667], ["N", 0.8333, 0.5, 0.3667], ["N", 0.0, 0.8333, 0.3667], ["N", 1.0, 0.3333, 0.3667], ["H", 0.3333, 1.0, 0.3447], ["H", 0.1667, 0.1667, 0.3447], ["H", 0.3333, 0.5, 0.3447], ["H", 0.5, 0.8333, 0.3447], ["H", 0.6667, 0.6667, 0.3447], ["H", 0.6667, 0.1667, 0.3447], ["H", 0.8333, 0.5, 0.3447], ["H", 0.0, 0.8333, 0.3447], ["H", 1.0, 0.3333, 0.3447], ["Ga", 0.001, 0.5022, 0.0028], ["Ga", 0.1667, 0.8351, 0.0004], ["Ga", 0.0013, 0.0024, 0.999], ["Ga", 0.1648, 0.3334, 0.0], ["Ga", 0.3315, 0.6657, 0.9982], ["Ga", 0.3347, 0.1643, 0.9992], ["Ga", 0.5006, 0.4983, 0.9998], ["Ga", 0.6689, 0.8335, 0.0005], ["Ga", 0.4995, 0.9981, 0.0009], ["Ga", 0.6679, 0.3347, 0.9966], ["Ga", 0.8331, 0.6671, 0.0034], ["Ga", 0.8309, 0.166, 0.0003], ["N", 0.1685, 0.6698, 0.0143], ["N", 0.3341, 0.9996, 0.0147], ["N", 0.1689, 0.1681, 0.013], ["N", 0.3344, 0.4992, 0.0129], ["N", 0.5001, 0.8304, 0.013], ["N", 0.5023, 0.3334, 0.0127], ["N", 0.6638, 0.665, 0.0146], ["N", 0.834, 0.0005, 0.0139], ["N", 0.6653, 0.1684, 0.0128], ["N", 0.8315, 0.4979, 0.0146], ["N", 0.0006, 0.8368, 0.0138], ["N", 0.9977, 0.3324, 0.0144], ["Ga", 0.1677, 0.6679, 0.056], ["Ga", 0.3335, 0.0002, 0.0561], ["Ga", 0.1673, 0.1669, 0.0553], ["Ga", 0.3336, 0.5, 0.0554], ["Ga", 0.4996, 0.8325, 0.0555], ["Ga", 0.5008, 0.3333, 0.0551], ["Ga", 0.6655, 0.6662, 0.0564], ["Ga", 0.8337, 0.0001, 0.0558], ["Ga", 0.6665, 0.1677, 0.0553], ["Ga", 0.8322, 0.4986, 0.0562], ["Ga", 0.0009, 0.8347, 0.056], ["Ga", 0.9996, 0.3328, 0.0562], ["N", 0.0, 0.5, 0.0697], ["N", 0.1667, 0.8333, 0.0697], ["N", 0.0, 0.0, 0.0697], ["N", 0.1667, 0.3333, 0.0697], ["N", 0.3333, 0.6667, 0.0697], ["N", 0.3333, 0.1667, 0.0697], ["N", 0.5, 0.5, 0.0697], ["N", 0.6667, 0.8333, 0.0697], ["N", 0.5, 0.0, 0.0697], ["N", 0.6667, 0.3333, 0.0697], ["N", 0.8333, 0.6667, 0.0697], ["N", 0.8333, 0.1667, 0.0697], ["Ga", 0.0, 0.5, 0.1118], ["Ga", 0.1667, 0.8333, 0.1118], ["Ga", 0.0, 0.0, 0.1118], ["Ga", 0.1667, 0.3333, 0.1118], ["Ga", 0.3333, 0.6667, 0.1118], ["Ga", 0.3333, 0.1667, 0.1118], ["Ga", 0.5, 0.5, 0.1118], ["Ga", 0.6667, 0.8333, 0.1118], ["Ga", 0.5, 0.0, 0.1118], ["Ga", 0.6667, 0.3333, 0.1118], ["Ga", 0.8333, 0.6667, 0.1118], ["Ga", 0.8333, 0.1667, 0.1118], ["N", 0.1667, 0.6667, 0.1256], ["N", 0.3333, 1.0, 0.1256], ["N", 0.1667, 0.1667, 0.1256], ["N", 0.3333, 0.5, 0.1256], ["N", 0.5, 0.8333, 0.1256], ["N", 0.5, 0.3333, 0.1256], ["N", 0.6667, 0.6667, 0.1256], ["N", 0.8333, 1.0, 0.1256], ["N", 0.6667, 0.1667, 0.1256], ["N", 0.8333, 0.5, 0.1256], ["N", 0.0, 0.8333, 0.1256], ["N", 1.0, 0.3333, 0.1256], ["Ga", 0.1667, 0.6667, 0.1678], ["Ga", 0.3333, 1.0, 0.1678], ["Ga", 0.1667, 0.1667, 0.1678], ["Ga", 0.3333, 0.5, 0.1678], ["Ga", 0.5, 0.8333, 0.1678], ["Ga", 0.5, 0.3333, 0.1678], ["Ga", 0.6667, 0.6667, 0.1678], ["Ga", 0.8333, 1.0, 0.1678], ["Ga", 0.6667, 0.1667, 0.1678], ["Ga", 0.8333, 0.5, 0.1678], ["Ga", 0.0, 0.8333, 0.1678], ["Ga", 1.0, 0.3333, 0.1678], ["N", 0.0, 0.5, 0.1816], ["N", 0.1667, 0.8333, 0.1816], ["N", 0.0, 0.0, 0.1816], ["N", 0.1667, 0.3333, 0.1816], ["N", 0.3333, 0.6667, 0.1816], ["N", 0.3333, 0.1667, 0.1816], ["N", 0.5, 0.5, 0.1816], ["N", 0.6667, 0.8333, 0.1816], ["N", 0.5, 0.0, 0.1816], ["N", 0.6667, 0.3333, 0.1816], ["N", 0.8333, 0.6667, 0.1816], ["N", 0.8333, 0.1667, 0.1816], ["Ga", 0.0, 0.5, 0.2237], ["Ga", 0.1667, 0.8333, 0.2237], ["Ga", 0.0, 0.0, 0.2237], ["Ga", 0.1667, 0.3333, 0.2237], ["Ga", 0.3333, 0.6667, 0.2237], ["Ga", 0.3333, 0.1667, 0.2237], ["Ga", 0.5, 0.5, 0.2237], ["Ga", 0.6667, 0.8333, 0.2237], ["Ga", 0.5, 0.0, 0.2237], ["Ga", 0.6667, 0.3333, 0.2237], ["Ga", 0.8333, 0.6667, 0.2237], ["Ga", 0.8333, 0.1667, 0.2237], ["N", 0.1667, 0.6667, 0.2375], ["N", 0.3333, 1.0, 0.2375], ["N", 0.1667, 0.1667, 0.2375], ["N", 0.3333, 0.5, 0.2375], ["N", 0.5, 0.8333, 0.2375], ["N", 0.5, 0.3333, 0.2375], ["N", 0.6667, 0.6667, 0.2375], ["N", 0.8333, 1.0, 0.2375], ["N", 0.6667, 0.1667, 0.2375], ["N", 0.8333, 0.5, 0.2375], ["N", 0.0, 0.8333, 0.2375], ["N", 1.0, 0.3333, 0.2375], ["H", 0.3333, 1.0, 0.2594], ["H", 0.1667, 0.1667, 0.2594], ["H", 0.3333, 0.5, 0.2594], ["H", 0.5, 0.8333, 0.2594], ["H", 0.6667, 0.6667, 0.2594], ["H", 0.6667, 0.1667, 0.2594], ["H", 0.8333, 0.5, 0.2594], ["H", 0.0, 0.8333, 0.2594], ["H", 1.0, 0.3333, 0.2594], ["O", 0.2857, 0.4854, 0.6906], ["Nb", 0.3424, 0.98, 0.9406], ["O", 0.8657, 0.0937, 0.7014], ["O", 0.7676, 0.1328, 0.7517], ["Nb", 0.1463, 0.491, 0.9393], ["O", 0.2508, 0.5166, 0.9012], ["O", 0.1843, 0.476, 0.7905], ["Nb", 0.4508, 0.6979, 0.708], ["O", 0.8633, 0.5712, 0.7017], ["O", 0.3061, 0.0028, 0.6893], ["O", 0.6413, 0.3744, 0.745], ["O", 0.6093, 0.8065, 0.6867], ["Mg", 0.8475, 0.9747, 0.8639], ["O", 0.1788, 0.8624, 0.9611], ["Nb", 0.5189, 0.8799, 0.8231], ["N", 0.4359, 0.7759, 0.8629], ["O", 0.8004, 0.6137, 0.6451], ["Nb", 0.1634, 0.3002, 0.8817], ["O", 0.559, 0.6498, 0.9047], ["N", 0.0046, 0.5172, 0.6435], ["O", 0.2969, 0.2809, 0.8984], ["O", 0.561, 0.097, 0.8629], ["Nb", 0.7869, 0.0419, 0.7883], ["Nb", 0.9776, 0.5177, 0.8677], ["O", 0.5843, 0.3787, 0.8892], ["O", 0.9971, 0.5136, 0.9626], ["O", 0.8157, 0.1459, 0.9605], ["Nb", 0.9782, 0.8794, 0.7729], ["N", 0.67, 0.3172, 0.649], ["O", 0.6889, 0.6185, 0.7429], ["O", 0.2356, 0.2598, 0.8111], ["Nb", 0.9252, 0.1086, 0.9363], ["N", 0.5045, 0.8628, 0.7343], ["O", 0.9662, 0.4918, 0.909], ["N", 0.1237, 0.6988, 0.8605], ["Nb", 0.8498, 0.4821, 0.6643], ["O", 0.5406, 0.5578, 0.8523], ["O", 0.3569, 0.8953, 0.8245], ["O", 0.0576, 0.1376, 0.8586], ["O", 0.5256, 0.5434, 0.6952], ["Mg", 0.487, 0.3114, 0.933], ["O", 0.9862, 0.8881, 0.6911], ["N", 0.0158, 0.3895, 0.8493], ["O", 0.3501, 0.1884, 0.6458], ["N", 0.6886, 0.3642, 0.955], ["O", 0.8337, 0.9926, 0.9066], ["Nb", 0.4789, 0.1928, 0.8729], ["Mg", 0.1732, 0.0778, 0.8336], ["O", 0.3, 0.7308, 0.6961], ["Nb", 0.5163, 0.1839, 0.6733], ["O", 0.8227, 0.6567, 0.9639], ["Nb", 0.4115, 0.607, 0.8754], ["Nb", 0.1112, 0.3501, 0.8183], ["O", 0.1274, 0.3349, 0.9611], ["O", 0.4811, 0.9771, 0.9612], ["O", 0.4362, 0.5892, 0.7427], ["O", 0.1929, 0.3449, 0.6449], ["Nb", 0.5257, 0.4436, 0.7317], ["O", 0.7231, 0.8238, 0.64], ["Nb", 0.4215, 0.4057, 0.8229], ["Mg", 0.6546, 0.6536, 0.6632], ["N", 0.7994, 0.8901, 0.7755], ["Nb", 0.7164, 0.5958, 0.8733], ["N", 0.1589, 0.8498, 0.6455], ["Nb", 0.6627, 0.6637, 0.9391], ["Mg", 0.1147, 0.4466, 0.668], ["O", 0.3565, 0.1556, 0.9604], ["Nb", 0.8225, 0.9935, 0.6656], ["Nb", 0.8332, 0.5433, 0.7418], ["O", 0.4849, 0.4907, 0.6427], ["O", 0.5235, 0.502, 0.958], ["O", 0.1142, 0.0109, 0.7462], ["N", 0.9453, 0.6997, 0.766], ["O", 0.2806, 0.0326, 0.8623], ["O", 0.3987, 0.0688, 0.7459], ["O", 0.5986, 0.1336, 0.7036], ["N", 0.2846, 0.624, 0.9591], ["N", 0.781, 0.6182, 0.913], ["Nb", 0.8423, 0.5149, 0.94], ["O", 0.0297, 0.2714, 0.9113], ["O", 0.308, 0.867, 0.9068], ["Nb", 0.5552, 0.0384, 0.7435], ["O", 0.6865, 0.8142, 0.9609], ["O", 0.4962, 0.7362, 0.8024], ["O", 0.3294, 0.7151, 0.6405], ["O", 0.0014, 0.0267, 0.9595], ["Nb", 0.3531, 0.3745, 0.6719], ["Nb", 0.293, 0.8585, 0.8648], ["N", 0.2819, 0.4398, 0.8492], ["O", 0.0062, 0.0244, 0.6432], ["O", 0.5885, 0.0101, 0.7882], ["O", 0.0817, 0.3148, 0.7345], ["O", 0.2001, 0.1738, 0.6916], ["N", 0.8086, 0.115, 0.6439], ["O", 0.4339, 0.134, 0.9123], ["O", 0.4745, 0.0069, 0.6458], ["O", 0.4718, 0.2785, 0.835], ["O", 0.9631, 0.1875, 0.7989], ["Mg", 0.2533, 0.4303, 0.755], ["O", 0.5122, 0.4975, 0.791], ["Nb", 0.2855, 0.1365, 0.7281], ["Nb", 0.9109, 0.265, 0.7229], ["Nb", 0.3115, 0.8446, 0.6635], ["N", 0.4674, 0.298, 0.6975], ["O", 0.9293, 0.3695, 0.6893], ["O", 0.8981, 0.416, 0.745], ["O", 0.8172, 0.5232, 0.8537], ["Mg", 0.5997, 0.6911, 0.7719], ["N", 0.3412, 0.3044, 0.747], ["Nb", 0.129, 0.9919, 0.6694], ["O", 0.7272, 0.9805, 0.83], ["O", 0.8037, 0.7775, 0.8631], ["O", 0.0547, 0.9313, 0.8083]]}, "definitions": "The barrier for holes is the channel's valence edge less the insulator's, and that for electrons is the insulator's conduction edge less the channel's. By our own rule, the glass's valence edge passes over one filled level for every 20 anions, which in oxides usually puts it 0.2 to 0.7 eV under the highest, and with nitrogen can put it further. Its conduction edge passes over up to as many empty levels that are spread over fewer than ten atoms.", "run_times": ["r²SCAN and HSE06 on the channel's crystal (4 atoms): 11 s on 16 vCPUs (Intel Xeon).", "melt, quench and vibrations of the glass with PET-MAD, 6 runs (105 atoms): 1,789 to 2,000 s each on 4 vCPUs (AMD EPYC).", "r²SCAN relaxation of the glass in the DFT code, 6 runs (105 atoms): 423 to 779 s each on 16 vCPUs (AMD EPYC, Intel Xeon).", "levels of the glass in the DFT code, once with HSE06 and twice with dielectric-dependent PBE0, 6 runs (105 atoms): 432 to 532 s each on 16 vCPUs (AMD EPYC, Intel Xeon).", "melt and quench of the insulator on the channel with PET-MAD, 10 runs (281 atoms): 1,163 to 2,845 s each on 16 vCPUs (AMD EPYC).", "r²SCAN relaxation of the stack in the DFT code, 10 runs (371 atoms): 392 to 809 s each on 16 vCPUs (AMD EPYC, Intel Xeon)."]}